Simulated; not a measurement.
{"formula": "Nb9Ni4Ge", "space_group": "I4/mcm", "property": "electric field gradients and quadrupole couplings", "method": {"name": "r²SCAN", "program": "our DFT code", "known_error": "In our tests on 74 crystals, 83 quadrupole couplings of various elements lay typically 10% from the measured ones, and within 25% four times in five, though small ones can be far off."}, "notes": ["The gradients are for atoms at rest. Vzz is the tensor's principal value of largest size. A coupling is the size of eQVzz/h, for the isotope's tabulated quadrupole moment Q (Stone, IAEA, INDC(NDS)-0833, 2021). A site's number counts its element's sites in the structure's order."], "caution": "Some of these results are doubtful; see the notes after them.", "values": {"sites": {"Nb1": {"Vzz_1e21_V_per_m2": 12.0, "asymmetry": 0.0, "Vzz_axis": "along c (towards a neighbouring Nb)", "isotope": "93Nb", "quadrupole_coupling_size_MHz": 92.9, "highest_NQR_line_MHz": 15.5}, "Nb2": {"Vzz_1e21_V_per_m2": 11.1, "asymmetry": 0.23, "Vzz_axis": "at right angles to c (towards a neighbouring Nb)", "isotope": "93Nb", "quadrupole_coupling_size_MHz": 86.2, "highest_NQR_line_MHz": 14.3}, "Nb3": {"Vzz_1e21_V_per_m2": 2.07, "asymmetry": 0.3, "Vzz_axis": "at right angles to c", "isotope": "93Nb", "quadrupole_coupling_size_MHz": 16.0, "highest_NQR_line_MHz": 2.65}, "Ni1": {"Vzz_1e21_V_per_m2": 2.54, "asymmetry": 0.24, "isotope": "61Ni", "quadrupole_coupling_size_MHz": 9.94, "highest_NQR_line_MHz": 5.02}, "Ni2": {"Vzz_1e21_V_per_m2": -1.14, "asymmetry": 0.04, "isotope": "61Ni", "quadrupole_coupling_size_MHz": 4.48, "highest_NQR_line_MHz": 2.24}, "Ge": {"Vzz_1e21_V_per_m2": 11.7, "asymmetry": 0.0, "isotope": "73Ge", "quadrupole_coupling_size_MHz": 55.4, "highest_NQR_line_MHz": 9.24}}}, "structure": {"cell": {"a": 13.134, "c": 5.042}, "sites": [["Nb", "4b", 0, 0.5, 0.25], ["Nb", "16k", 0.0698, 0.2934, 0], ["Nb", "16k", 0.085, 0.8353, 0], ["Ni", "8e", 0.25, 0.25, 0.25], ["Ni", "8h", 0.1306, 0.6306, 0], ["Ge", "4a", 0, 0, 0.25]], "relaxed_in": "r²SCAN", "starting_structure": "a calculated one from the Materials Project"}, "ground_state": {"method": "r²SCAN", "program": "our DFT code", "energy_above_hull_meV_per_atom": 20, "magnetic_order": "none"}, "notes_on_the_results": {"notes": ["By Löwdin's projections, Nb1's d orbitals hold 4.39 electrons, and dxy + dx²−y² − (dxz + dyz)/2 − dz² is −0.29, with z along the axis of Vzz; Nb2's d orbitals hold 4.38 electrons, and dxy + dx²−y² − (dxz + dyz)/2 − dz² is −0.30, with z along the axis of Vzz; Nb3's d orbitals hold 4.38 electrons, and dxy + dx²−y² − (dxz + dyz)/2 − dz² is −0.09, with z along the axis of Vzz. These counts move charge from anions to cations, so they compare only between sites with like neighbours, and to about 0.03 electron. A positive imbalance makes Vzz more positive, but uneven p orbitals, which aren't counted, often outweigh it.", "The gradient at Ni1 and Ni2 is less sure than the known error says. In our repeats of gradients over 0.3 × 10²¹ V/m² that passed our other checks, our DFT code's and VASP's sizes differed by over a quarter at 17 of 48 sites of Ni and 12 of 44 of Ir, against 4% of all others.", "At Ni1, Ni2 and Ge, a coarser mesh of k-points may change the gradient by up to a quarter, or by 0.04 × 10²¹ V/m² where it is small."]}, "run_times": {"this_property": ["Our DFT code, r²SCAN single point with electric field gradients, 2 runs (28 atoms): 25 s (160 k-points) and 40 s (320 k-points) on 16 vCPUs (AMD EPYC).", "Our DFT code, r²SCAN single point (28 atoms, 320 k-points): 49 s on 16 vCPUs (AMD EPYC).", "Together these used 30 vCPU-minutes."]}}